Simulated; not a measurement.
{"material": "amorphous Nb₀.₉B₀.₁O₁.₇₅N₀.₄₄ on GaN", "family": "amorphous insulators on GaN and silicon carbide", "design": {"channel": "GaN", "host": "Nb", "guest": "B", "share": 0.1, "nitrogen": 0.2}, "what": "one periodic stack of amorphous Nb₀.₉B₀.₁O₁.₇₅N₀.₄₄ and GaN(0001), with two interfaces", "formula": "Ga120Nb31B3H18N136O67", "method": "Quenched from the melt with the learned potential PET-MAD, and partly relaxed in r²SCAN with the channel's inner planes held. The barriers use this stack's line-up, HSE06 edges for the channel, and dielectric-dependent PBE0 edges for the vibrating glass. The channel is two mirrored halves, whose backs are capped with hydrogen and face each other across a gap.", "check_against_measurements": {"summary": "Barriers for holes were compared with 18 photoemission values from three groups, mostly of simple oxides on GaN. A change of insulator within one group's values was 0.63 eV off, against 1.03 eV for predicting no change, but among the metal oxides alone it was hardly better than predicting no change. Barriers for electrons failed the same check (1.6 eV off, no better than no change), and oxynitrides, the interface's own dipole and the other properties are unchecked.", "properties": {"barrier for holes": {"bar": "missed, with an error in a change of 0.63 eV, where 0.5 was allowed and predicting no change gives 1.03", "least_change_taken_as_resolved": "0.65 eV"}}, "failed": {"barrier for electrons": "an error in a change of 1.63 eV, against a bar of 0.50 and 1.60 for predicting no change"}}, "known_limit": "Against 12 measured cases on GaN and SiC, ten of this method's conduction edges were within about 0.8 eV, as often high as low. MgO's was about 3 eV too low, and that of an oxide of Al and Ti 1.5 eV too high. So a change in the barrier for electrons between insulators was no better than predicting none.", "caveats": ["By our own rule, a cell is partly crystallised if its cations' strongest Bragg peak is over half a perfect crystal's. Glassy ones have 0.15 to 0.4 of it, and some lie between.", "The hybrid's gaps of these glasses can miss those of real films by about 2 eV either way. Silica's is 9.9 eV against a measured 8.9 (Afanas'ev and Stesmans, 2000), and MgO's barriers on GaN are 2.3 eV for holes and 0.1 for electrons, against a measured 1.2 and 2.8 (Supardan and colleagues, 2019)."], "quench_ps": 13.8, "partly_crystallised": false, "strongest_bragg_peak_of_the_cations": 0.28, "barriers_ev": {"electrons": 0.552, "holes": 0.282}, "r2scan_gap_at_one_k_point_ev": 2.197, "largest_force_left_ev_angstrom": 0.071, "structure_from_learned_potential": {"lattice_angstrom": [[9.567, 5.524, 0.0], [-9.567, 5.524, 0.0], [0.0, 0.0, 49.218]], "sites_fractional": [["Ga", 0.9984, 0.498, 0.5696], ["Ga", 0.1598, 0.8263, 0.5694], ["Ga", 0.9971, 0.9979, 0.57], ["Ga", 0.1663, 0.3314, 0.5699], ["Ga", 0.3288, 0.6634, 0.5693], ["Ga", 0.3322, 0.1677, 0.5679], ["Ga", 0.5005, 0.4975, 0.5692], ["Ga", 0.6614, 0.8279, 0.5705], ["Ga", 0.4988, 0.9958, 0.5688], ["Ga", 0.6641, 0.3288, 0.5705], ["Ga", 0.8303, 0.6659, 0.5693], ["Ga", 0.8326, 0.1652, 0.5698], ["N", 0.1623, 0.6626, 0.5561], ["N", 0.3293, 0.9959, 0.558], ["N", 0.1628, 0.1625, 0.5564], ["N", 0.3329, 0.4978, 0.5574], ["N", 0.4964, 0.8276, 0.5563], ["N", 0.5025, 0.3325, 0.5557], ["N", 0.6646, 0.6656, 0.5563], ["N", 0.8291, 0.9966, 0.5579], ["N", 0.6662, 0.1648, 0.5569], ["N", 0.8307, 0.4978, 0.5578], ["N", 0.9977, 0.8334, 0.5566], ["N", 0.9989, 0.3323, 0.5568], ["Ga", 0.166, 0.6659, 0.5169], ["Ga", 0.3327, 0.9992, 0.5174], ["Ga", 0.1658, 0.166, 0.517], ["Ga", 0.3334, 0.4997, 0.5175], ["Ga", 0.4998, 0.8322, 0.5171], ["Ga", 0.5012, 0.3339, 0.5167], ["Ga", 0.6664, 0.6668, 0.5171], ["Ga", 0.8326, 0.9993, 0.5176], ["Ga", 0.667, 0.1669, 0.5172], ["Ga", 0.8329, 0.4996, 0.5176], ["Ga", 0.9998, 0.8337, 0.5171], ["Ga", 0.0, 0.3334, 0.5173], ["N", 0.0, 0.5, 0.5043], ["N", 0.1667, 0.8333, 0.5043], ["N", 0.0, 0.0, 0.5043], ["N", 0.1667, 0.3333, 0.5043], ["N", 0.3333, 0.6667, 0.5043], ["N", 0.3333, 0.1667, 0.5043], ["N", 0.5, 0.5, 0.5043], ["N", 0.6667, 0.8333, 0.5043], ["N", 0.5, 0.0, 0.5043], ["N", 0.6667, 0.3333, 0.5043], ["N", 0.8333, 0.6667, 0.5043], ["N", 0.8333, 0.1667, 0.5043], ["Ga", 0.0, 0.5, 0.4645], ["Ga", 0.1667, 0.8333, 0.4645], ["Ga", 0.0, 0.0, 0.4645], ["Ga", 0.1667, 0.3333, 0.4645], ["Ga", 0.3333, 0.6667, 0.4645], ["Ga", 0.3333, 0.1667, 0.4645], ["Ga", 0.5, 0.5, 0.4645], ["Ga", 0.6667, 0.8333, 0.4645], ["Ga", 0.5, 0.0, 0.4645], ["Ga", 0.6667, 0.3333, 0.4645], ["Ga", 0.8333, 0.6667, 0.4645], ["Ga", 0.8333, 0.1667, 0.4645], ["N", 0.1667, 0.6667, 0.4515], ["N", 0.3333, 1.0, 0.4515], ["N", 0.1667, 0.1667, 0.4515], ["N", 0.3333, 0.5, 0.4515], ["N", 0.5, 0.8333, 0.4515], ["N", 0.5, 0.3333, 0.4515], ["N", 0.6667, 0.6667, 0.4515], ["N", 0.8333, 1.0, 0.4515], ["N", 0.6667, 0.1667, 0.4515], ["N", 0.8333, 0.5, 0.4515], ["N", 0.0, 0.8333, 0.4515], ["N", 1.0, 0.3333, 0.4515], ["Ga", 0.1667, 0.6667, 0.4118], ["Ga", 0.3333, 1.0, 0.4118], ["Ga", 0.1667, 0.1667, 0.4118], ["Ga", 0.3333, 0.5, 0.4118], ["Ga", 0.5, 0.8333, 0.4118], ["Ga", 0.5, 0.3333, 0.4118], ["Ga", 0.6667, 0.6667, 0.4118], ["Ga", 0.8333, 1.0, 0.4118], ["Ga", 0.6667, 0.1667, 0.4118], ["Ga", 0.8333, 0.5, 0.4118], ["Ga", 0.0, 0.8333, 0.4118], ["Ga", 1.0, 0.3333, 0.4118], ["N", 0.0, 0.5, 0.3988], ["N", 0.1667, 0.8333, 0.3988], ["N", 0.0, 0.0, 0.3988], ["N", 0.1667, 0.3333, 0.3988], ["N", 0.3333, 0.6667, 0.3988], ["N", 0.3333, 0.1667, 0.3988], ["N", 0.5, 0.5, 0.3988], ["N", 0.6667, 0.8333, 0.3988], ["N", 0.5, 0.0, 0.3988], ["N", 0.6667, 0.3333, 0.3988], ["N", 0.8333, 0.6667, 0.3988], ["N", 0.8333, 0.1667, 0.3988], ["Ga", 0.0, 0.5, 0.359], ["Ga", 0.1667, 0.8333, 0.359], ["Ga", 0.0, 0.0, 0.359], ["Ga", 0.1667, 0.3333, 0.359], ["Ga", 0.3333, 0.6667, 0.359], ["Ga", 0.3333, 0.1667, 0.359], ["Ga", 0.5, 0.5, 0.359], ["Ga", 0.6667, 0.8333, 0.359], ["Ga", 0.5, 0.0, 0.359], ["Ga", 0.6667, 0.3333, 0.359], ["Ga", 0.8333, 0.6667, 0.359], ["Ga", 0.8333, 0.1667, 0.359], ["N", 0.1667, 0.6667, 0.346], ["N", 0.3333, 1.0, 0.346], ["N", 0.1667, 0.1667, 0.346], ["N", 0.3333, 0.5, 0.346], ["N", 0.5, 0.8333, 0.346], ["N", 0.5, 0.3333, 0.346], ["N", 0.6667, 0.6667, 0.346], ["N", 0.8333, 1.0, 0.346], ["N", 0.6667, 0.1667, 0.346], ["N", 0.8333, 0.5, 0.346], ["N", 0.0, 0.8333, 0.346], ["N", 1.0, 0.3333, 0.346], ["H", 0.3333, 1.0, 0.3253], ["H", 0.1667, 0.1667, 0.3253], ["H", 0.3333, 0.5, 0.3253], ["H", 0.5, 0.8333, 0.3253], ["H", 0.6667, 0.6667, 0.3253], ["H", 0.6667, 0.1667, 0.3253], ["H", 0.8333, 0.5, 0.3253], ["H", 0.0, 0.8333, 0.3253], ["H", 1.0, 0.3333, 0.3253], ["Ga", 0.004, 0.5064, 0.0018], ["Ga", 0.1694, 0.838, 0.003], ["Ga", 0.0029, 0.0072, 0.9997], ["Ga", 0.1702, 0.3416, 0.9997], ["Ga", 0.3363, 0.674, 0.0012], ["Ga", 0.33, 0.1685, 0.9964], ["Ga", 0.5013, 0.5071, 0.0007], ["Ga", 0.6689, 0.839, 0.9999], ["Ga", 0.5021, 0.0091, 0.9976], ["Ga", 0.6717, 0.3378, 0.0004], ["Ga", 0.8339, 0.6711, 0.0012], ["Ga", 0.8333, 0.1699, 0.0003], ["N", 0.1703, 0.6718, 0.0142], ["N", 0.3363, 0.0083, 0.0124], ["N", 0.1693, 0.1736, 0.0122], ["N", 0.3353, 0.5058, 0.0139], ["N", 0.5034, 0.8427, 0.0121], ["N", 0.4997, 0.3356, 0.0105], ["N", 0.6675, 0.6718, 0.0136], ["N", 0.8357, 0.0044, 0.013], ["N", 0.6686, 0.171, 0.0135], ["N", 0.8353, 0.5053, 0.014], ["N", 0.0005, 0.839, 0.014], ["N", 0.0013, 0.3364, 0.0126], ["Ga", 0.1673, 0.6672, 0.0535], ["Ga", 0.3351, 0.0024, 0.0522], ["Ga", 0.1675, 0.1675, 0.0521], ["Ga", 0.3334, 0.5005, 0.053], ["Ga", 0.501, 0.8354, 0.0522], ["Ga", 0.4994, 0.3329, 0.0517], ["Ga", 0.6668, 0.6675, 0.053], ["Ga", 0.8339, 0.0004, 0.0526], ["Ga", 0.6668, 0.1667, 0.0527], ["Ga", 0.8333, 0.5005, 0.0532], ["Ga", 0.9996, 0.8342, 0.0532], ["Ga", 0.0002, 0.3331, 0.0526], ["N", 0.0, 0.5, 0.0658], ["N", 0.1667, 0.8333, 0.0658], ["N", 0.0, 0.0, 0.0658], ["N", 0.1667, 0.3333, 0.0658], ["N", 0.3333, 0.6667, 0.0658], ["N", 0.3333, 0.1667, 0.0658], ["N", 0.5, 0.5, 0.0658], ["N", 0.6667, 0.8333, 0.0658], ["N", 0.5, 0.0, 0.0658], ["N", 0.6667, 0.3333, 0.0658], ["N", 0.8333, 0.6667, 0.0658], ["N", 0.8333, 0.1667, 0.0658], ["Ga", 0.0, 0.5, 0.1055], ["Ga", 0.1667, 0.8333, 0.1055], ["Ga", 0.0, 0.0, 0.1055], ["Ga", 0.1667, 0.3333, 0.1055], ["Ga", 0.3333, 0.6667, 0.1055], ["Ga", 0.3333, 0.1667, 0.1055], ["Ga", 0.5, 0.5, 0.1055], ["Ga", 0.6667, 0.8333, 0.1055], ["Ga", 0.5, 0.0, 0.1055], ["Ga", 0.6667, 0.3333, 0.1055], ["Ga", 0.8333, 0.6667, 0.1055], ["Ga", 0.8333, 0.1667, 0.1055], ["N", 0.1667, 0.6667, 0.1185], ["N", 0.3333, 1.0, 0.1185], ["N", 0.1667, 0.1667, 0.1185], ["N", 0.3333, 0.5, 0.1185], ["N", 0.5, 0.8333, 0.1185], ["N", 0.5, 0.3333, 0.1185], ["N", 0.6667, 0.6667, 0.1185], ["N", 0.8333, 1.0, 0.1185], ["N", 0.6667, 0.1667, 0.1185], ["N", 0.8333, 0.5, 0.1185], ["N", 0.0, 0.8333, 0.1185], ["N", 1.0, 0.3333, 0.1185], ["Ga", 0.1667, 0.6667, 0.1583], ["Ga", 0.3333, 1.0, 0.1583], ["Ga", 0.1667, 0.1667, 0.1583], ["Ga", 0.3333, 0.5, 0.1583], ["Ga", 0.5, 0.8333, 0.1583], ["Ga", 0.5, 0.3333, 0.1583], ["Ga", 0.6667, 0.6667, 0.1583], ["Ga", 0.8333, 1.0, 0.1583], ["Ga", 0.6667, 0.1667, 0.1583], ["Ga", 0.8333, 0.5, 0.1583], ["Ga", 0.0, 0.8333, 0.1583], ["Ga", 1.0, 0.3333, 0.1583], ["N", 0.0, 0.5, 0.1713], ["N", 0.1667, 0.8333, 0.1713], ["N", 0.0, 0.0, 0.1713], ["N", 0.1667, 0.3333, 0.1713], ["N", 0.3333, 0.6667, 0.1713], ["N", 0.3333, 0.1667, 0.1713], ["N", 0.5, 0.5, 0.1713], ["N", 0.6667, 0.8333, 0.1713], ["N", 0.5, 0.0, 0.1713], ["N", 0.6667, 0.3333, 0.1713], ["N", 0.8333, 0.6667, 0.1713], ["N", 0.8333, 0.1667, 0.1713], ["Ga", 0.0, 0.5, 0.2111], ["Ga", 0.1667, 0.8333, 0.2111], ["Ga", 0.0, 0.0, 0.2111], ["Ga", 0.1667, 0.3333, 0.2111], ["Ga", 0.3333, 0.6667, 0.2111], ["Ga", 0.3333, 0.1667, 0.2111], ["Ga", 0.5, 0.5, 0.2111], ["Ga", 0.6667, 0.8333, 0.2111], ["Ga", 0.5, 0.0, 0.2111], ["Ga", 0.6667, 0.3333, 0.2111], ["Ga", 0.8333, 0.6667, 0.2111], ["Ga", 0.8333, 0.1667, 0.2111], ["N", 0.1667, 0.6667, 0.2241], ["N", 0.3333, 1.0, 0.2241], ["N", 0.1667, 0.1667, 0.2241], ["N", 0.3333, 0.5, 0.2241], ["N", 0.5, 0.8333, 0.2241], ["N", 0.5, 0.3333, 0.2241], ["N", 0.6667, 0.6667, 0.2241], ["N", 0.8333, 1.0, 0.2241], ["N", 0.6667, 0.1667, 0.2241], ["N", 0.8333, 0.5, 0.2241], ["N", 0.0, 0.8333, 0.2241], ["N", 1.0, 0.3333, 0.2241], ["H", 0.3333, 1.0, 0.2448], ["H", 0.1667, 0.1667, 0.2448], ["H", 0.3333, 0.5, 0.2448], ["H", 0.5, 0.8333, 0.2448], ["H", 0.6667, 0.6667, 0.2448], ["H", 0.6667, 0.1667, 0.2448], ["H", 0.8333, 0.5, 0.2448], ["H", 0.0, 0.8333, 0.2448], ["H", 1.0, 0.3333, 0.2448], ["O", 0.6914, 0.5167, 0.922], ["O", 0.1116, 0.9495, 0.9147], ["O", 0.0448, 0.3789, 0.8192], ["Nb", 0.2017, 0.1961, 0.6965], ["B", 0.6339, 0.402, 0.9049], ["Nb", 0.1792, 0.1464, 0.9294], ["N", 0.1732, 0.5498, 0.6605], ["N", 0.8304, 0.5436, 0.7793], ["Nb", 0.6484, 0.0784, 0.8036], ["O", 0.4735, 0.5678, 0.7091], ["N", 0.0029, 0.0059, 0.9604], ["N", 0.6331, 0.2455, 0.8048], ["Nb", 0.5517, 0.4634, 0.7237], ["Nb", 0.4173, 0.9375, 0.855], ["N", 0.2547, 0.6005, 0.8493], ["O", 0.8859, 0.7415, 0.8704], ["O", 0.9122, 0.2649, 0.7131], ["Nb", 0.9609, 0.1923, 0.8021], ["O", 0.2547, 0.1822, 0.8908], ["N", 0.5251, 0.0624, 0.9606], ["O", 0.5055, 0.5478, 0.9634], ["O", 0.3503, 0.4249, 0.8738], ["O", 0.1052, 0.7734, 0.6057], ["N", 0.6163, 0.4551, 0.8268], ["Nb", 0.8664, 0.8085, 0.7367], ["O", 0.9477, 0.2675, 0.6537], ["O", 0.8183, 0.1498, 0.9623], ["Nb", 0.9355, 0.7073, 0.7966], ["Nb", 0.8371, 0.3326, 0.6281], ["Nb", 0.3611, 0.6061, 0.6841], ["O", 0.3626, 0.2211, 0.6036], ["O", 0.9853, 0.9898, 0.6093], ["O", 0.815, 0.9434, 0.7338], ["O", 0.014, 0.0804, 0.8141], ["N", 0.8323, 0.6737, 0.9621], ["O", 0.4645, 0.8304, 0.8765], ["Nb", 0.8745, 0.5075, 0.9414], ["Nb", 0.3779, 0.6164, 0.8765], ["Nb", 0.9865, 0.8212, 0.6301], ["N", 0.5087, 0.689, 0.6538], ["O", 0.1315, 0.1849, 0.66], ["O", 0.5762, 0.2682, 0.9136], ["Nb", 0.8925, 0.6024, 0.688], ["O", 0.8133, 0.8417, 0.9204], ["B", 0.309, 0.3231, 0.8926], ["N", 0.9419, 0.7667, 0.706], ["O", 0.9942, 0.688, 0.9202], ["O", 0.8112, 0.7257, 0.8202], ["O", 0.0105, 0.5211, 0.9646], ["O", 0.9792, 0.4801, 0.6087], ["N", 0.1456, 0.2994, 0.6072], ["O", 0.2946, 0.1644, 0.9585], ["O", 0.2655, 0.5726, 0.9084], ["Nb", 0.0222, 0.1704, 0.6284], ["O", 0.1693, 0.9711, 0.642], ["O", 0.1526, 0.8418, 0.9659], ["O", 0.0134, 0.6894, 0.6532], ["Nb", 0.0075, 0.8406, 0.9484], ["O", 0.6469, 0.4376, 0.877], ["O", 0.4054, 0.1624, 0.6526], ["O", 0.8283, 0.6929, 0.6062], ["O", 0.5174, 0.9777, 0.6048], ["O", 0.0489, 0.6206, 0.8734], ["O", 0.7189, 0.3507, 0.9635], ["O", 0.3624, 0.7394, 0.7015], ["Nb", 0.6406, 0.4105, 0.7887], ["O", 0.0063, 0.1482, 0.919], ["Nb", 0.67, 0.6805, 0.9391], ["Nb", 0.5334, 0.8785, 0.6341], ["O", 0.3087, 0.3545, 0.9202], ["O", 0.5296, 0.498, 0.6064], ["O", 0.7089, 0.4832, 0.7032], ["O", 0.0641, 0.117, 0.7207], ["Nb", 0.7015, 0.6178, 0.8515], ["Nb", 0.026, 0.3947, 0.6846], ["O", 0.5932, 0.4784, 0.6522], ["O", 0.6884, 0.8419, 0.9619], ["O", 0.2912, 0.6595, 0.606], ["O", 0.3371, 0.6698, 0.9636], ["Nb", 0.3322, 0.5327, 0.942], ["O", 0.7819, 0.1215, 0.8285], ["N", 0.6641, 0.3115, 0.6109], ["O", 0.4683, 0.9246, 0.8177], ["O", 0.3441, 0.8352, 0.6479], ["O", 0.5752, 0.6686, 0.8584], ["O", 0.822, 0.7698, 0.6525], ["O", 0.1995, 0.3767, 0.9625], ["O", 0.6357, 0.8003, 0.6083], ["Nb", 0.5062, 0.3146, 0.6279], ["O", 0.6627, 0.0116, 0.6529], ["O", 0.5169, 0.6375, 0.9162], ["N", 0.5396, 0.128, 0.8597], ["O", 0.9853, 0.8383, 0.7682], ["O", 0.8516, 0.4023, 0.8481], ["Nb", 0.0665, 0.5327, 0.839], ["O", 0.8509, 0.3765, 0.9178], ["Nb", 0.8359, 0.0243, 0.9361], ["Nb", 0.6596, 0.312, 0.8459], ["Nb", 0.6575, 0.18, 0.9381], ["O", 0.3891, 0.3039, 0.7088], ["O", 0.8451, 0.4151, 0.6613], ["Nb", 0.9048, 0.1457, 0.7422], ["O", 0.2293, 0.894, 0.8651], ["O", 0.2336, 0.0479, 0.6865], ["O", 0.708, 0.054, 0.9167], ["O", 0.0684, 0.6707, 0.8154], ["O", 0.191, 0.3917, 0.6962], ["O", 0.698, 0.6549, 0.7412], ["O", 0.8512, 0.1789, 0.6081], ["B", 0.2712, 0.0563, 0.6597], ["Nb", 0.0555, 0.78, 0.8852], ["N", 0.7721, 0.1016, 0.7745], ["Nb", 0.1881, 0.6812, 0.6341], ["Nb", 0.637, 0.6529, 0.6348], ["N", 0.5258, 0.3893, 0.7594], ["O", 0.0043, 0.5403, 0.7035], ["N", 0.0448, 0.241, 0.7662]]}, "structure_after_r2scan": {"lattice_angstrom": [[9.567, 5.524, 0.0], [-9.567, 5.524, 0.0], [0.0, 0.0, 49.218]], "sites_fractional": [["Ga", 0.9988, 0.4985, 0.5696], ["Ga", 0.1618, 0.8283, 0.569], ["Ga", 0.9971, 0.9982, 0.5708], ["Ga", 0.1657, 0.3313, 0.5705], ["Ga", 0.3299, 0.664, 0.5696], ["Ga", 0.3324, 0.1681, 0.5681], ["Ga", 0.5006, 0.4972, 0.5695], ["Ga", 0.6611, 0.8269, 0.5711], ["Ga", 0.5008, 0.9962, 0.5696], ["Ga", 0.6642, 0.3289, 0.5709], ["Ga", 0.8308, 0.6669, 0.5692], ["Ga", 0.8325, 0.1659, 0.5702], ["N", 0.1631, 0.6634, 0.5563], ["N", 0.3317, 0.9972, 0.5581], ["N", 0.1625, 0.1627, 0.5567], ["N", 0.333, 0.4976, 0.5576], ["N", 0.4976, 0.8281, 0.5565], ["N", 0.5028, 0.3327, 0.5559], ["N", 0.6647, 0.6655, 0.5565], ["N", 0.829, 0.9964, 0.5584], ["N", 0.6666, 0.1653, 0.5569], ["N", 0.831, 0.4985, 0.5578], ["N", 0.9985, 0.8345, 0.5566], ["N", 0.9991, 0.3328, 0.5568], ["Ga", 0.1662, 0.6659, 0.517], ["Ga", 0.3334, 0.9995, 0.5176], ["Ga", 0.1655, 0.1661, 0.5173], ["Ga", 0.3333, 0.4996, 0.5177], ["Ga", 0.5001, 0.8324, 0.5173], ["Ga", 0.5013, 0.334, 0.5169], ["Ga", 0.6663, 0.6669, 0.5172], ["Ga", 0.8325, 0.9993, 0.518], ["Ga", 0.667, 0.167, 0.5174], ["Ga", 0.8327, 0.4996, 0.5177], ["Ga", 0.9998, 0.8341, 0.5172], ["Ga", 0.0, 0.3333, 0.5174], ["N", 0.0, 0.5, 0.5043], ["N", 0.1667, 0.8333, 0.5043], ["N", 0.0, 0.0, 0.5043], ["N", 0.1667, 0.3333, 0.5043], ["N", 0.3333, 0.6667, 0.5043], ["N", 0.3333, 0.1667, 0.5043], ["N", 0.5, 0.5, 0.5043], ["N", 0.6667, 0.8333, 0.5043], ["N", 0.5, 0.0, 0.5043], ["N", 0.6667, 0.3333, 0.5043], ["N", 0.8333, 0.6667, 0.5043], ["N", 0.8333, 0.1667, 0.5043], ["Ga", 0.0, 0.5, 0.4645], ["Ga", 0.1667, 0.8333, 0.4645], ["Ga", 0.0, 0.0, 0.4645], ["Ga", 0.1667, 0.3333, 0.4645], ["Ga", 0.3333, 0.6667, 0.4645], ["Ga", 0.3333, 0.1667, 0.4645], ["Ga", 0.5, 0.5, 0.4645], ["Ga", 0.6667, 0.8333, 0.4645], ["Ga", 0.5, 0.0, 0.4645], ["Ga", 0.6667, 0.3333, 0.4645], ["Ga", 0.8333, 0.6667, 0.4645], ["Ga", 0.8333, 0.1667, 0.4645], ["N", 0.1667, 0.6667, 0.4515], ["N", 0.3333, 1.0, 0.4515], ["N", 0.1667, 0.1667, 0.4515], ["N", 0.3333, 0.5, 0.4515], ["N", 0.5, 0.8333, 0.4515], ["N", 0.5, 0.3333, 0.4515], ["N", 0.6667, 0.6667, 0.4515], ["N", 0.8333, 1.0, 0.4515], ["N", 0.6667, 0.1667, 0.4515], ["N", 0.8333, 0.5, 0.4515], ["N", 0.0, 0.8333, 0.4515], ["N", 1.0, 0.3333, 0.4515], ["Ga", 0.1667, 0.6667, 0.4118], ["Ga", 0.3333, 1.0, 0.4118], ["Ga", 0.1667, 0.1667, 0.4118], ["Ga", 0.3333, 0.5, 0.4118], ["Ga", 0.5, 0.8333, 0.4118], ["Ga", 0.5, 0.3333, 0.4118], ["Ga", 0.6667, 0.6667, 0.4118], ["Ga", 0.8333, 1.0, 0.4118], ["Ga", 0.6667, 0.1667, 0.4118], ["Ga", 0.8333, 0.5, 0.4118], ["Ga", 0.0, 0.8333, 0.4118], ["Ga", 1.0, 0.3333, 0.4118], ["N", 0.0, 0.5, 0.3988], ["N", 0.1667, 0.8333, 0.3988], ["N", 0.0, 0.0, 0.3988], ["N", 0.1667, 0.3333, 0.3988], ["N", 0.3333, 0.6667, 0.3988], ["N", 0.3333, 0.1667, 0.3988], ["N", 0.5, 0.5, 0.3988], ["N", 0.6667, 0.8333, 0.3988], ["N", 0.5, 0.0, 0.3988], ["N", 0.6667, 0.3333, 0.3988], ["N", 0.8333, 0.6667, 0.3988], ["N", 0.8333, 0.1667, 0.3988], ["Ga", 0.0, 0.5, 0.359], ["Ga", 0.1667, 0.8333, 0.359], ["Ga", 0.0, 0.0, 0.359], ["Ga", 0.1667, 0.3333, 0.359], ["Ga", 0.3333, 0.6667, 0.359], ["Ga", 0.3333, 0.1667, 0.359], ["Ga", 0.5, 0.5, 0.359], ["Ga", 0.6667, 0.8333, 0.359], ["Ga", 0.5, 0.0, 0.359], ["Ga", 0.6667, 0.3333, 0.359], ["Ga", 0.8333, 0.6667, 0.359], ["Ga", 0.8333, 0.1667, 0.359], ["N", 0.1667, 0.6667, 0.346], ["N", 0.3333, 1.0, 0.346], ["N", 0.1667, 0.1667, 0.346], ["N", 0.3333, 0.5, 0.346], ["N", 0.5, 0.8333, 0.346], ["N", 0.5, 0.3333, 0.346], ["N", 0.6667, 0.6667, 0.346], ["N", 0.8333, 1.0, 0.346], ["N", 0.6667, 0.1667, 0.346], ["N", 0.8333, 0.5, 0.346], ["N", 0.0, 0.8333, 0.346], ["N", 1.0, 0.3333, 0.346], ["H", 0.3333, 1.0, 0.3253], ["H", 0.1667, 0.1667, 0.3253], ["H", 0.3333, 0.5, 0.3253], ["H", 0.5, 0.8333, 0.3253], ["H", 0.6667, 0.6667, 0.3253], ["H", 0.6667, 0.1667, 0.3253], ["H", 0.8333, 0.5, 0.3253], ["H", 0.0, 0.8333, 0.3253], ["H", 1.0, 0.3333, 0.3253], ["Ga", 0.0037, 0.5032, 0.0021], ["Ga", 0.169, 0.8349, 0.0031], ["Ga", 0.003, 0.0034, 0.9997], ["Ga", 0.1702, 0.3386, 0.9998], ["Ga", 0.3361, 0.6703, 0.0008], ["Ga", 0.3292, 0.1654, 0.9966], ["Ga", 0.5013, 0.504, 0.0008], ["Ga", 0.6691, 0.8353, 0.9996], ["Ga", 0.5014, 0.0054, 0.9976], ["Ga", 0.6717, 0.3343, 0.0005], ["Ga", 0.8336, 0.6671, 0.0011], ["Ga", 0.8332, 0.1662, 0.0003], ["N", 0.1707, 0.6689, 0.0142], ["N", 0.3361, 0.0055, 0.0124], ["N", 0.169, 0.1709, 0.0124], ["N", 0.3357, 0.5034, 0.0139], ["N", 0.5034, 0.8391, 0.0119], ["N", 0.4998, 0.3326, 0.0106], ["N", 0.6677, 0.669, 0.0136], ["N", 0.8353, 0.0008, 0.013], ["N", 0.6686, 0.1677, 0.0134], ["N", 0.8351, 0.5017, 0.0141], ["N", 0.0003, 0.8354, 0.0141], ["N", 0.0011, 0.3333, 0.0127], ["Ga", 0.1675, 0.6669, 0.0535], ["Ga", 0.335, 0.0021, 0.0522], ["Ga", 0.1673, 0.1671, 0.0522], ["Ga", 0.3334, 0.5003, 0.053], ["Ga", 0.5009, 0.8349, 0.0521], ["Ga", 0.4993, 0.3325, 0.0517], ["Ga", 0.6669, 0.6674, 0.0529], ["Ga", 0.8337, 0.9999, 0.0526], ["Ga", 0.6667, 0.1663, 0.0526], ["Ga", 0.8332, 0.5003, 0.0532], ["Ga", 0.9994, 0.8338, 0.0532], ["Ga", 0.0001, 0.3326, 0.0526], ["N", 0.0, 0.5, 0.0658], ["N", 0.1667, 0.8333, 0.0658], ["N", 0.0, 0.0, 0.0658], ["N", 0.1667, 0.3333, 0.0658], ["N", 0.3333, 0.6667, 0.0658], ["N", 0.3333, 0.1667, 0.0658], ["N", 0.5, 0.5, 0.0658], ["N", 0.6667, 0.8333, 0.0658], ["N", 0.5, 0.0, 0.0658], ["N", 0.6667, 0.3333, 0.0658], ["N", 0.8333, 0.6667, 0.0658], ["N", 0.8333, 0.1667, 0.0658], ["Ga", 0.0, 0.5, 0.1055], ["Ga", 0.1667, 0.8333, 0.1055], ["Ga", 0.0, 0.0, 0.1055], ["Ga", 0.1667, 0.3333, 0.1055], ["Ga", 0.3333, 0.6667, 0.1055], ["Ga", 0.3333, 0.1667, 0.1055], ["Ga", 0.5, 0.5, 0.1055], ["Ga", 0.6667, 0.8333, 0.1055], ["Ga", 0.5, 0.0, 0.1055], ["Ga", 0.6667, 0.3333, 0.1055], ["Ga", 0.8333, 0.6667, 0.1055], ["Ga", 0.8333, 0.1667, 0.1055], ["N", 0.1667, 0.6667, 0.1185], ["N", 0.3333, 1.0, 0.1185], ["N", 0.1667, 0.1667, 0.1185], ["N", 0.3333, 0.5, 0.1185], ["N", 0.5, 0.8333, 0.1185], ["N", 0.5, 0.3333, 0.1185], ["N", 0.6667, 0.6667, 0.1185], ["N", 0.8333, 1.0, 0.1185], ["N", 0.6667, 0.1667, 0.1185], ["N", 0.8333, 0.5, 0.1185], ["N", 0.0, 0.8333, 0.1185], ["N", 1.0, 0.3333, 0.1185], ["Ga", 0.1667, 0.6667, 0.1583], ["Ga", 0.3333, 1.0, 0.1583], ["Ga", 0.1667, 0.1667, 0.1583], ["Ga", 0.3333, 0.5, 0.1583], ["Ga", 0.5, 0.8333, 0.1583], ["Ga", 0.5, 0.3333, 0.1583], ["Ga", 0.6667, 0.6667, 0.1583], ["Ga", 0.8333, 1.0, 0.1583], ["Ga", 0.6667, 0.1667, 0.1583], ["Ga", 0.8333, 0.5, 0.1583], ["Ga", 0.0, 0.8333, 0.1583], ["Ga", 1.0, 0.3333, 0.1583], ["N", 0.0, 0.5, 0.1713], ["N", 0.1667, 0.8333, 0.1713], ["N", 0.0, 0.0, 0.1713], ["N", 0.1667, 0.3333, 0.1713], ["N", 0.3333, 0.6667, 0.1713], ["N", 0.3333, 0.1667, 0.1713], ["N", 0.5, 0.5, 0.1713], ["N", 0.6667, 0.8333, 0.1713], ["N", 0.5, 0.0, 0.1713], ["N", 0.6667, 0.3333, 0.1713], ["N", 0.8333, 0.6667, 0.1713], ["N", 0.8333, 0.1667, 0.1713], ["Ga", 0.0, 0.5, 0.2111], ["Ga", 0.1667, 0.8333, 0.2111], ["Ga", 0.0, 0.0, 0.2111], ["Ga", 0.1667, 0.3333, 0.2111], ["Ga", 0.3333, 0.6667, 0.2111], ["Ga", 0.3333, 0.1667, 0.2111], ["Ga", 0.5, 0.5, 0.2111], ["Ga", 0.6667, 0.8333, 0.2111], ["Ga", 0.5, 0.0, 0.2111], ["Ga", 0.6667, 0.3333, 0.2111], ["Ga", 0.8333, 0.6667, 0.2111], ["Ga", 0.8333, 0.1667, 0.2111], ["N", 0.1667, 0.6667, 0.2241], ["N", 0.3333, 1.0, 0.2241], ["N", 0.1667, 0.1667, 0.2241], ["N", 0.3333, 0.5, 0.2241], ["N", 0.5, 0.8333, 0.2241], ["N", 0.5, 0.3333, 0.2241], ["N", 0.6667, 0.6667, 0.2241], ["N", 0.8333, 1.0, 0.2241], ["N", 0.6667, 0.1667, 0.2241], ["N", 0.8333, 0.5, 0.2241], ["N", 0.0, 0.8333, 0.2241], ["N", 1.0, 0.3333, 0.2241], ["H", 0.3333, 1.0, 0.2448], ["H", 0.1667, 0.1667, 0.2448], ["H", 0.3333, 0.5, 0.2448], ["H", 0.5, 0.8333, 0.2448], ["H", 0.6667, 0.6667, 0.2448], ["H", 0.6667, 0.1667, 0.2448], ["H", 0.8333, 0.5, 0.2448], ["H", 0.0, 0.8333, 0.2448], ["H", 1.0, 0.3333, 0.2448], ["O", 0.6911, 0.5051, 0.9214], ["O", 0.1109, 0.9373, 0.9148], ["O", 0.0477, 0.3527, 0.8265], ["Nb", 0.2067, 0.2187, 0.697], ["B", 0.6333, 0.389, 0.9042], ["Nb", 0.1782, 0.135, 0.9292], ["N", 0.1766, 0.5509, 0.6604], ["N", 0.8264, 0.5176, 0.7793], ["Nb", 0.6413, 0.0625, 0.8037], ["O", 0.4745, 0.5862, 0.7136], ["N", 0.0011, 0.9938, 0.9608], ["N", 0.6194, 0.2264, 0.8033], ["Nb", 0.5551, 0.4778, 0.7243], ["Nb", 0.4165, 0.9141, 0.8548], ["N", 0.2648, 0.5999, 0.8498], ["O", 0.8858, 0.7176, 0.8702], ["O", 0.9281, 0.2821, 0.715], ["Nb", 0.9511, 0.1762, 0.8053], ["O", 0.2546, 0.1712, 0.891], ["N", 0.5256, 0.0513, 0.9605], ["O", 0.5076, 0.5388, 0.9634], ["O", 0.3541, 0.4143, 0.8743], ["O", 0.1161, 0.7866, 0.6057], ["N", 0.6071, 0.4361, 0.8266], ["Nb", 0.8775, 0.8129, 0.7396], ["O", 0.9433, 0.2731, 0.6539], ["O", 0.8194, 0.1402, 0.9626], ["Nb", 0.937, 0.6814, 0.7965], ["Nb", 0.841, 0.34, 0.628], ["Nb", 0.3611, 0.609, 0.6862], ["O", 0.3562, 0.2157, 0.6039], ["O", 0.9846, 0.9907, 0.61], ["O", 0.8385, 0.9556, 0.7381], ["O", 0.9882, 0.0483, 0.8142], ["N", 0.831, 0.6623, 0.9622], ["O", 0.4716, 0.8188, 0.8781], ["Nb", 0.8721, 0.4944, 0.9413], ["Nb", 0.3869, 0.6082, 0.8768], ["Nb", 0.9922, 0.8194, 0.6296], ["N", 0.5125, 0.6861, 0.6551], ["O", 0.1314, 0.1977, 0.6608], ["O", 0.5754, 0.2564, 0.9138], ["Nb", 0.8865, 0.6241, 0.6857], ["O", 0.8162, 0.8308, 0.9207], ["B", 0.3111, 0.3124, 0.8929], ["N", 0.9466, 0.7782, 0.7068], ["O", 0.9921, 0.6748, 0.9207], ["O", 0.8147, 0.7048, 0.8198], ["O", 0.008, 0.5125, 0.965], ["O", 0.9838, 0.4874, 0.6084], ["N", 0.1414, 0.3014, 0.6078], ["O", 0.2925, 0.1544, 0.9589], ["O", 0.269, 0.5602, 0.9083], ["Nb", 0.0196, 0.1735, 0.6292], ["O", 0.1609, 0.9744, 0.6446], ["O", 0.15, 0.8306, 0.9661], ["O", 0.03, 0.6978, 0.6527], ["Nb", 0.0072, 0.8308, 0.948], ["O", 0.645, 0.4205, 0.8765], ["O", 0.404, 0.1565, 0.6526], ["O", 0.834, 0.6972, 0.606], ["O", 0.5279, 0.9814, 0.6054], ["O", 0.0457, 0.5946, 0.8755], ["O", 0.7166, 0.3408, 0.9637], ["O", 0.3528, 0.7402, 0.7022], ["Nb", 0.6333, 0.3955, 0.7882], ["O", 0.0072, 0.1378, 0.9198], ["Nb", 0.6721, 0.6691, 0.9388], ["Nb", 0.5384, 0.876, 0.6342], ["O", 0.3103, 0.3433, 0.9206], ["O", 0.5288, 0.4942, 0.6065], ["O", 0.7102, 0.5014, 0.7025], ["O", 0.0781, 0.1433, 0.7231], ["Nb", 0.7008, 0.5978, 0.8508], ["Nb", 0.0196, 0.4076, 0.6849], ["O", 0.5758, 0.4663, 0.6529], ["O", 0.6899, 0.8329, 0.9618], ["O", 0.3021, 0.6658, 0.6062], ["O", 0.3388, 0.6599, 0.9633], ["Nb", 0.3342, 0.5219, 0.9419], ["O", 0.773, 0.1146, 0.8298], ["N", 0.6642, 0.3129, 0.611], ["O", 0.4679, 0.8999, 0.8183], ["O", 0.3517, 0.8361, 0.6488], ["O", 0.58, 0.6559, 0.8585], ["O", 0.8211, 0.7342, 0.655], ["O", 0.1997, 0.3692, 0.9628], ["O", 0.6358, 0.7936, 0.6089], ["Nb", 0.5017, 0.3084, 0.6279], ["O", 0.6718, 0.0017, 0.6535], ["O", 0.5193, 0.6267, 0.916], ["N", 0.5357, 0.1059, 0.8588], ["O", 0.9958, 0.8203, 0.7694], ["O", 0.8436, 0.3936, 0.8463], ["Nb", 0.0721, 0.5177, 0.841], ["O", 0.8506, 0.362, 0.9182], ["Nb", 0.8347, 0.013, 0.9365], ["Nb", 0.6536, 0.2922, 0.8445], ["Nb", 0.6558, 0.1684, 0.9379], ["O", 0.3983, 0.3268, 0.7064], ["O", 0.8446, 0.4217, 0.6609], ["Nb", 0.9186, 0.159, 0.7443], ["O", 0.2276, 0.8701, 0.8657], ["O", 0.2355, 0.0659, 0.6878], ["O", 0.7075, 0.0419, 0.9173], ["O", 0.0688, 0.6467, 0.8158], ["O", 0.1958, 0.4072, 0.6974], ["O", 0.7072, 0.6624, 0.7439], ["O", 0.8502, 0.1825, 0.6082], ["B", 0.2684, 0.0619, 0.6612], ["Nb", 0.0555, 0.7595, 0.8852], ["N", 0.7713, 0.0945, 0.7756], ["Nb", 0.1953, 0.6832, 0.6346], ["Nb", 0.6324, 0.6437, 0.6356], ["N", 0.5241, 0.3882, 0.7586], ["O", 0.9995, 0.552, 0.7008], ["N", 0.0467, 0.2474, 0.7704]]}, "definitions": "The barrier for holes is the channel's valence edge less the insulator's, and that for electrons is the insulator's conduction edge less the channel's. By our own rule, the glass's valence edge passes over one filled level for every 20 anions, which in oxides usually puts it 0.2 to 0.7 eV under the highest, and with nitrogen can put it further. Its conduction edge passes over up to as many empty levels that are spread over fewer than ten atoms.", "run_times": ["r²SCAN and HSE06 on the channel's crystal (4 atoms): 11 s on 16 vCPUs (Intel Xeon).", "melt, quench and vibrations of the glass with PET-MAD, 6 runs (102 atoms): 1,749 to 2,222 s each on 4 vCPUs (AMD EPYC).", "r²SCAN relaxation of the glass in the DFT code, 6 runs (102 atoms): 201 to 1,009 s each on 16 vCPUs (Intel Xeon).", "levels of the glass in the DFT code, once with HSE06 and twice with dielectric-dependent PBE0, 6 runs (102 atoms): 433 to 757 s each on 16 vCPUs (Intel Xeon).", "melt and quench of the insulator on the channel with PET-MAD, 10 runs (285 atoms): 523 to 1,616 s each on 16 vCPUs (AMD EPYC, Intel Xeon).", "r²SCAN relaxation of the stack in the DFT code, 10 runs (375 atoms): 685 to 2,504 s each on 16 vCPUs (Intel Xeon)."]}